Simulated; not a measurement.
{"formula": "Sr2Pt4AgSi3", "space_group": "P-4m2", "property": "electric field gradients and quadrupole couplings", "method": {"name": "r²SCAN", "program": "dft", "known_error": "These runs use's own PAW data, which differ from the ground state's."}, "notes": ["The gradients are for atoms at rest. Vzz is the tensor's principal value of largest size. A coupling is the size of eQVzz/h, for the isotope's tabulated quadrupole moment Q (Stone, IAEA, INDC(NDS)-0833, 2021). A site's number counts its element's sites in the structure's order.", "Spin–orbit coupling is left out, which can move the gradients at and beside Pt. In our tests it moved some heavy elements' by next to nothing, and Bi's in Bi₂Se₃ by over half."], "caution": "Some of these results are doubtful; see the notes after them.", "structure": {"cell": {"a": 4.378, "c": 9.973}, "sites": [["Sr", "2g", 0, 0.5, 0.2531], ["Pt", "1a", 0, 0, 0], ["Pt", "1b", 0.5, 0.5, 0], ["Pt", "2g", 0, 0.5, 0.6473], ["Ag", "1c", 0.5, 0.5, 0.5], ["Si", "1d", 0, 0, 0.5], ["Si", "2g", 0, 0.5, 0.8833]], "relaxed_in": "r²SCAN", "starting_structure": "a calculated one from the Alexandria database"}, "values": {"sites": {"Sr": {"Vzz_1e21_V_per_m2": 2.57, "asymmetry": 0.51, "isotope": "87Sr", "quadrupole_coupling_size_MHz": 18.9, "highest_NQR_line_MHz": 3.09}, "Pt1": {"Vzz_1e21_V_per_m2": 15.8, "asymmetry": 0.0, "Vzz_axis": "along c"}, "Pt2": {"Vzz_1e21_V_per_m2": 15.7, "asymmetry": 0.0, "Vzz_axis": "along c"}, "Pt3": {"Vzz_1e21_V_per_m2": 15.0, "asymmetry": 0.36, "Vzz_axis": "at right angles to c"}, "Ag": {"Vzz_1e21_V_per_m2": 4.06, "asymmetry": 0.0}, "Si1": {"Vzz_1e21_V_per_m2": -1.8, "asymmetry": 0.0}, "Si2": {"Vzz_1e21_V_per_m2": -2.06, "asymmetry": 0.14}}}, "ground_state": {"method": "r²SCAN", "program": "dft", "energy_above_hull_meV_per_atom": 87, "magnetic_order": "none"}, "notes_on_the_results": {"notes": ["By Löwdin's projections in the DFT code, Pt1's d orbitals hold 9.02 electrons, and dxy + dx²−y² − (dxz + dyz)/2 − dz² is −0.10, with z along the axis of Vzz; Pt2's d orbitals hold 9.03 electrons, and dxy + dx²−y² − (dxz + dyz)/2 − dz² is −0.08, with z along the axis of Vzz; Pt3's d orbitals hold 9.07 electrons, and dxy + dx²−y² − (dxz + dyz)/2 − dz² is −0.14, with z along the axis of Vzz. These counts move charge from anions to cations, so they compare only between sites with like neighbours, and to about 0.03 electron. A positive imbalance makes Vzz more positive, but uneven p orbitals, which aren't counted, often outweigh it.", "The gradient at Pt1, Pt2 and Pt3 is what is left of large parts that cancel.", "At Sr, Ag, Si1 and Si2, a coarser mesh of k-points may change the gradient by up to a quarter, or by 0.04 × 10²¹ V/m² where it is small.", "We haven't compared a gradient at Pt1, Pt2 and Pt3 with measurement, so the known error doesn't cover it."]}, "run_times": {"this_property": ["r²SCAN single point with electric field gradients (10 atoms, 2,028 k-points): 1.9 min on 4 vCPUs (Intel Xeon).", "r²SCAN single point with electric field gradients on a coarser k-mesh as a check (10 atoms, 968 k-points): 1.8 min on 4 vCPUs (Intel Xeon).", "r²SCAN single point (10 atoms, 486 k-points): 36 s on 4 vCPUs (AMD EPYC).", "Together these used 17 vCPU-minutes."]}}